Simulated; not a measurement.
{"formula": "Sr2ScGaO5", "space_group": "Ima2", "property": "point defect", "of": {"defect": "Sr vacancy"}, "method": {"name": "HSE06 supercell at one k-point, with the atoms held where r²SCAN left them after a search in PBEsol, and corrected for its size", "program": "VASP 6.6.1, with our DFT code for the band gap and the permittivities, and pydefect 0.10.1 for the correction", "known_error": "This sort of defect wasn't checked systematically, but donors' levels deeper than 0.1 eV were 0.3 eV from measured ones on average, and anion vacancies' 0.5 eV; it binds localised holes less deeply than our study in r²SCAN, by up to 2 eV in the widest gaps."}, "notes": ["Charges from +2 to −2 were calculated, in a supercell of 90 atoms whose images lie 11.8 Å apart. There, at one mean-value k-point, away from Γ, VASP relaxed 50 defect structures with PBEsol, and then, with r²SCAN, the best at each charge that the defect held. A relaxation stops, often at its first step in the second functional, once it is predicted to gain under 4 meV more in the first or 8 meV in the second, and that gain is counted. One that runs out of steps may have up to 50 meV left. The size correction (after Kumagai and Oba) uses a static permittivity of 12 to 21 by axis.", "At a charge of 0 or above, the vacancy's holes can bond the anions around it in many ways. So further starting structures brought those anions together, or moved one towards the empty site. The most promising new structures, if any, were also relaxed in r²SCAN, and count where it finds them clearly lower. A still lower one isn't ruled out.", "Only the nearest neighbours are listed, so longer bonds may be left out.", "The remaining notes are on the crystal's structure and ground state.", "The gap in r²SCAN is typically 20 to 30% too narrow, by our tests."], "caution": "Some of these results are doubtful; see the notes after them.", "structure": {"cell": {"a": 15.112, "b": 5.925, "c": 5.697}, "sites": [["Sr", "8c", 0.1116, 0.0205, 0], ["Sc", "4a", 0, 0, 0.4937], ["Ga", "4b", 0.25, 0.5722, 0.0238], ["O", "4b", 0.25, 0.6592, 0.3447], ["O", "8c", 0.012, 0.7465, 0.2459], ["O", "8c", 0.1441, 0.0663, 0.4721]], "relaxed_in": "r²SCAN", "starting_structure": "a calculated one from the Materials Project"}, "values": {"host_band_gap_eV": 4.5, "stable_charges": null, "transition_levels": [{"charges": "+2/0", "above_valence_band_eV": null, "below_conduction_band_eV": null}, {"charges": "0/-2", "above_valence_band_eV": 0.68, "below_conduction_band_eV": 3.83}]}, "ground_state": {"method": "r²SCAN", "program": "our DFT code", "energy_above_hull_meV_per_atom": 0, "magnetic_order": "none"}, "notes_on_the_results": {"notes": ["VASP then ran HSE06 on four of the defect's structures and on the perfect cell, with the atoms held. Those are the states that were stable in r²SCAN or might become so, and the hybrid hasn't tested any other charge. The valence-band top is the perfect cell's highest level, moved by r²SCAN's step from its k-point to the true top, and the gap of 4.5 eV is HSE06's by our DFT code.", "As the Fermi level rises through the gap, the defect's charge seems to go from +2 to 0, then −2. (+2/0) isn't settled: at a charge of +1, its electron might trap itself in so polar a crystal, and no distortion that would trap it was calculated. Whatever that state's energy, the charges +2 and 0 cross 0.19 eV above the valence-band top and 4.32 eV below the conduction-band bottom. The charge of 0 may not be stable at all, since the state at a charge of +1 may lie lower. (0/−2) lies 0.68 eV above the valence-band top and 3.83 eV below the conduction-band bottom. It takes more than one electron at once, but there the charge −1 lies 0.04 eV higher, so near that a negative U isn't shown.", "Counting from the valence-band top, the study from r²SCAN's energies, in the same gap, has (+2/0) unsettled at 0.19 eV; (0/−1) unsettled at 0.26 eV; (−1/−2) at 1.05 eV. That study's energy at a charge of −1 isn't plain r²SCAN's, whose self-interaction tends to spread a carrier. The trapped hole's energy is taken from its orbital, as calculated in the same structure without that carrier.", "At a charge of −2, its 7 nearest O (at first 2.50 to 2.75 Å away) move by 0.1 to 0.3 Å outwards. At a charge of 0, one O atom nearby moves 1.3 Å towards the site, and then has 1 O at 1.52 Å. At a charge of +2, one O atom nearby moves 1.8 Å towards the site, and then has 2 O at 1.46 to 1.51 Å, while one other O atom moves 0.9 Å towards the site.", "At a charge of +2, HSE06 leaves a force of 1.0 eV/Å, net of any in the perfect cell, on an atom, so that state might gain up to some tenths of an eV by relaxing. With self-interaction taken out, the study in r²SCAN traps a hole 1.05 eV from the valence-band top, at a charge of −1. Methods can differ by half an eV or more on such a carrier, even on one structure.", "HSE06 often makes so wide a gap too narrow, by a few tenths of an eV or, in the widest, by over 2 eV, so levels may lie further from one edge or both than is given, and one just inside the true gap may be missed."]}, "run_times": {"this_property": ["Our DFT code, r²SCAN single point (18 atoms, 32 k-points): 11 s on 4 vCPUs (AMD EPYC).", "Our DFT code, HSE06 single point (18 atoms, 32 k-points): 54 s on 16 vCPUs (AMD EPYC).", "Our DFT code, r²SCAN single point with band energies (18 atoms, 75 k-points, bands at 4 k-points): 16 s on 4 vCPUs (AMD EPYC).", "Our DFT code, r²SCAN DFPT Γ-point phonons, permittivity and Born charges with their ground state (18 atoms, 32 k-points, further k-points of its own for the field's response): 6.7 min on 4 vCPUs (AMD EPYC 7R43).", "pydefect, finite-size charge corrections, 51 runs: 2 to 5 s each on 4 vCPUs, summing to 2.0 min.", "Its runs, timed or not, include those on the perfect crystal, and the semilocal search for the defect's structures."]}}